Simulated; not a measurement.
{"formula": "Sr2YAg5S6", "space_group": "C2/m", "property": "lattice thermal conductivity", "of": {"temperature_K": 600}, "method": {"name": "the phonons' Boltzmann equation with three-phonon, four-phonon and isotope scattering, and wave-like tunnelling between branches, on forces from r²SCAN", "program": "The DFT code, phono3py 4.13 and FourPhonon 1.3, with our own scripts for the force constants", "known_error": "In our tests near 300 K, some in PBEsol, crystals that were too anharmonic for this method or had imaginary modes came out at 0.3 to 4 times the measured value."}, "notes": ["The crystal is taken as perfectly ordered, and any mixing of its elements on one kind of site, as in a solid solution, would usually lower the conductivity, and greatly if their masses differ widely.", "An element's sites are numbered in the order in which the structure lists them.", "Wavevectors q are in the reciprocal axes of the conventional cell.", "The remaining notes are on the crystal's structure and ground state.", "r²SCAN puts Cu's and Ag's filled d levels too high, so such a compound's gap is typically 0.6 to 1.1 eV too narrow, and can close."], "caution": "Some of these results are doubtful; see the notes after them.", "structure": {"cell": {"a": 13.724, "b": 4.048, "c": 11.226, "beta": 96.6}, "sites": [["Ag", "2a", 0, 0, 0], ["Ag", "4i", 0.0122, 0, 0.2509], ["Ag", "4i", 0.3479, 0, 0.0415], ["Sr", "4i", 0.2568, 0, 0.6953], ["Y", "2d", 0, 0.5, 0.5], ["S", "4i", 0.1289, 0, 0.4504], ["S", "4i", 0.1579, 0, 0.1135], ["S", "4i", 0.3998, 0, 0.271]], "relaxed_in": "r²SCAN", "starting_structure": "a calculated one, made by putting other elements into a structure from the Materials Project or the Crystallography Open Database and relaxing it with the learned potential PET-OMat"}, "values": {"conductivity_W_per_m_K": null}, "ground_state": {"method": "r²SCAN", "program": "dft", "energy_above_hull_meV_per_atom": 0, "magnetic_order": "none"}, "notes_on_the_results": {"notes": ["The conductivity isn't settled, since in displacements as large as thermal motion's at 600 K the cubic forces are 34.6% of the harmonic ones, and we trust force constants of the lattice at rest only up to 30%. The fitted force constants give no imaginary phonon.", "Its phonons' widths are on average 24.2% of their frequencies, counting none as over 100%, where we trust this perturbation theory only up to 8%. Without four-phonon scattering, whose calculated rates are unsure once they are so high, the mean width would be 15.6%. The solution itself came to 0.38 W/(m K), as a mean over directions. That and the figures below may be far off, and count as no values. In our tests, crystals that were too anharmonic mostly came out at 0.4 to 0.9 times their measured conductivities, but CuI at 4 times. The force constants were fitted to the forces in 100 randomly displaced supercells, with Born charges found by perturbation theory with r²SCAN.", "By direction, the solution came to 0.37 W/(m K) along a, 0.41 along b and 0.34 along c, and its principal values are 0.31, 0.41 and 0.41. The lowest lies 34° from c.", "The heat capacity is 1.85 MJ/(m³ K). In displacements as large as classical thermal motion's, the cubic forces are 35% of the harmonic ones. The strongest bonds set that figure, which says little of a loosely held atom. Over all the modes, most of which carry little heat, the phonons' widths are on average 24.2% of their frequencies, and would be 15.6% without four-phonon scattering. Four-phonon collisions make 29% of the scattering of those that carry the heat.", "Half of the heat is carried by phonons below 47 cm⁻¹, and nine tenths below 177, in a spectrum that reaches 340 and whose widest gap runs from 309 to 326. Half is carried by free paths of over 1.00 nm, in modes that hold 1.7% of the heat capacity. Half is carried by phonons that are faster than 1.7 km/s, and half by those that live longer than 0.59 ps. These medians follow whichever modes still carry the heat, so more scattering can raise them.", "By frequency, in steps of 25 cm⁻¹ from zero, the shares of the heat are 27, 24, 7, 6, 8, 12, 6, 3 and 3%, with 5% above 225. By branch, counted from the lowest at each wavevector, the first 6 carry 8, 16, 14, 10, 2 and 2%, and the other 36 together 48%.", "These are the 8 modes with the largest shares of the heat on this mesh of 650 wavevectors, each with its number of equivalent wavevectors, its frequency, speed and lifetime, and their joint share: branch 3 at q = (1/5, 0, 0), ×2, 21 cm⁻¹, 4.1 km/s, 8.6 ps, 6.8%; branch 4 at q = (0, 0, 1/5), ×2, 27 cm⁻¹, 4.3 km/s, 4.4 ps, 5.0%; branch 2 at q = (0, 0, 1/5), ×2, 13 cm⁻¹, 2.0 km/s, 9.1 ps, 2.4%; branch 2 at q = (1/5, 0, 0), ×2, 10 cm⁻¹, 2.1 km/s, 10 ps, 2.2%; branch 2 at q = (0, 1/13, 0), ×2, 13 cm⁻¹, 2.0 km/s, 5.5 ps, 1.5%; branch 2 at q = (1/5, 0, −1/5), ×2, 16 cm⁻¹, 2.1 km/s, 5.6 ps, 1.4%; branch 1 at q = (1/5, 0, 0), ×2, 10 cm⁻¹, 1.9 km/s, 7.8 ps, 1.3%; branch 1 at q = (1/5, 1/13, 0), ×4, 13 cm⁻¹, 1.7 km/s, 3.9 ps, 1.2%. The modes nearest Γ also stand for the longer waves that the mesh misses, so their shares, and those of the lowest frequencies, depend on the mesh. The four-phonon rates are sampled at random, so the lifetime and share of a mode that is scattered mostly that way can be far off.", "It would be 17% higher without four-phonon scattering, the same with one isotope of each element, and the same by relaxation times, which treat every collision as resisting the flow. Tunnelling between modes gives 67% of it, or 0.25 W/(m K), which is left out of the shares of the heat above. Our own correction for the longest sound waves, which phono3py's mesh samples poorly, gives 4% of the conductivity. In grains of 100 nm, whose walls scatter every phonon, it is 0.37 W/(m K), or 97% as much. That includes 0.25 W/(m K) of tunnelling, which was calculated again with the walls' scattering added to the modes' widths. Of the heat in those grains, tunnelling aside, half is carried below 53 cm⁻¹ and nine tenths below 187, and the lowest three branches carry 35%. With tunnelling, the conductivity within such a grain is 0.36 W/(m K) along a, 0.41 along b and 0.33 along c. Tunnelling isn't calculated again for the mean values without four-phonon scattering and with one isotope of each element, but is held at 0.25 W/(m K).", "By the fitted force constants, the lowest optical mode at Γ is 24 cm⁻¹, moving the atoms mostly along b, with 85% of its kinetic energy on Ag (38% on Ag3 and 25% on Ag2); and the lowest mode of the waves that double the cell, at q = (1, 0, 1/2), is 13 cm⁻¹, moving the atoms mostly along b, with 90% of its kinetic energy on Ag (59% on Ag3 and 27% on Ag1). Under 40 cm⁻¹ the fit can be off by tens of cm⁻¹, and can hide a weak instability. A mode can be low because its atoms are heavy, so these shares needn't show which atom is held most loosely.", "At 600 K its phonons are strongly damped. Heat then also shifts their frequencies, which is left out, and can change the value by a third or more.", "A separate calculation of its harmonic spectrum, by frozen waves, found no imaginary mode at its own wavevectors."]}, "run_times": {"this_property": ["Drawing of randomly displaced supercells: 2 s on 4 vCPUs (AMD EPYC).", "r²SCAN single point, 104 runs: from 9 s (42 atoms, 2×2×2 k-mesh) to 45 s (70 atoms, 16 k-points) on 16 vCPUs (AMD EPYC), summing to 30 min.", "r²SCAN DFPT permittivity and Born charges with their ground state (14 atoms, 60 k-points, further k-points of its own for the field's response): 40 s on 16 vCPUs (AMD EPYC).", "phono3py and FourPhonon, phonon Boltzmann transport with three-phonon scattering and randomly sampled four-phonon processes, after a fit of force constants to given forces (14 atoms, 650 three-phonon q-points): 8.7 min on 16 vCPUs (AMD EPYC).", "Together these used 11 vCPU-hours."]}}